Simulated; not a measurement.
{"formula": "Lu2Cu(SO4)2(TeO3)2", "space_group": "P-1", "property": "lattice thermal conductivity", "of": {"temperature_K": 300}, "method": {"name": "the phonons' Boltzmann equation with three-phonon, four-phonon and isotope scattering but none by spins, and wave-like tunnelling between branches, on forces from r²SCAN", "program": "The DFT code, phono3py 4.13 and FourPhonon 1.3, with our own scripts for the force constants", "known_error": "In our test of r²SCAN near 300 K on 44 crystals that are bonded in three dimensions, it lay typically 13% above single crystals' measured values and 50% above polycrystals', and one in ten was off by a factor of 2. None of those was a metal or a magnet, or held hydrogen."}, "notes": ["The conductivity is a mean over directions, for the perfect lattice as it is at 0 K, whether or not that survives to this temperature.", "The force constants were fitted to the forces in 70 randomly displaced supercells, with Born charges found by perturbation theory with PBEsol+U, on the crystal as relaxed in that, with a U of 7 eV on Cu.", "The forces are those of the antiferromagnetic state that was calculated, at 0 K. Heat that the spins carry is left out, and so is their scattering of phonons. That scattering would lower the lattice's part, above all where the spins are disordered. In our test at 300 K, MnF₂, MnO and MnTe, and NiO and Fe₂O₃ with a U, came out at 0.7 to 1.4 times their measured conductivities, but Cr₂O₃ at 3.4 times.", "The strongest bonds set the cubic forces' share, which says little of a loosely held atom.", "The carriers' medians are weighted by the heat that each mode carries, and that of the free path needn't be the product of the other two. These medians follow whichever modes still carry the heat, so more scattering can raise them.", "The carriers' speed along a direction is only its part that way, and the figures that name no direction are of the mean.", "Branches are counted from the lowest at each wavevector.", "The phonons' mesh has 225 wavevectors, and a listed mode's share of the heat is that of all its equivalent wavevectors together. The modes nearest Γ also stand for the longer waves that the mesh misses, so their shares, and those of the lowest frequencies, depend on the mesh. The four-phonon rates are sampled at random, so the lifetime and share of a mode that is scattered mostly that way can be far off.", "Tunnelling between branches is in the conductivity, and is left out of the shares of the heat and of the medians.", "The heat capacity and the diffusivity too are the vibrations' alone.", "Wavevectors q are in the reciprocal axes of the conventional cell.", "The values leave out spin–orbit coupling.", "The remaining notes are on the crystal's structure and ground state.", "r²SCAN can choose the wrong magnetic order, or give one to a crystal that really has none."], "caution": "The crystal's structure or ground state is in some doubt; see the notes after the results.", "structure": {"cell": {"a": 5.331, "b": 8.102, "c": 8.128, "alpha": 114.96, "beta": 105.7, "gamma": 96.92}, "sites": [["Lu", "2i", 0.3269, 0.2666, 0.4659], ["Cu", "1a", 0, 0, 0], ["Te", "2i", 0.3738, 0.7365, 0.859], ["S", "2i", 0.0924, 0.7719, 0.2717], ["O", "2i", 0.0348, 0.2549, 0.9246], ["O", "2i", 0.0584, 0.8061, 0.773], ["O", "2i", 0.1079, 0.321, 0.6759], ["O", "2i", 0.1992, 0.9745, 0.416], ["O", "2i", 0.3213, 0.6844, 0.2818], ["O", "2i", 0.3724, 0.5773, 0.6103], ["O", "2i", 0.3851, 0.0742, 0.1499]], "relaxed_in": "r²SCAN", "starting_structure": "a measured one from the Crystallography Open Database"}, "values": {"conductivity_W_per_m_K": 2.0, "conductivity_by_axis_W_per_m_K": {"a": 2.9, "b": 1.5, "c": 1.6}, "principal_conductivities_W_per_m_K": [1.2, 1.8, 3.0], "isotopically_pure_conductivity_W_per_m_K": 2.0, "conductivity_in_100_nm_grains_W_per_m_K": 1.5, "conductivity_by_axis_within_one_100_nm_grain_W_per_m_K": {"a": 2.2, "b": 1.2, "c": 1.2}, "frequency_below_which_heat_is_carried_in_100_nm_grains_cm-1": {"50%": 44, "90%": 227}, "percent_of_heat_by_the_lowest_three_branches_in_100_nm_grains": 71, "lattice_thermal_diffusivity_mm2_per_s": 0.96, "isochoric_heat_capacity_MJ_per_m3_K": 2.09, "heat_carriers": {"median_free_path_nm": 24, "median_speed_km_per_s": 2.2, "median_lifetime_ps": 9.8, "percent_of_heat_capacity_that_carries_half_the_heat": 0.64}, "heat_carriers_along_the_best_direction": {"median_speed_km_per_s": 2.0, "median_lifetime_ps": 9.3, "percent_of_heat_capacity_that_carries_half_the_heat": 0.42}, "heat_carriers_along_the_worst_direction": {"median_speed_km_per_s": 1.3, "median_lifetime_ps": 9.9, "percent_of_heat_capacity_that_carries_half_the_heat": 0.36}, "frequency_below_which_heat_is_carried_cm-1": {"50%": 39, "90%": 170}, "percent_of_heat_by_frequency_cm-1": {"0 to 50": 67, "50 to 100": 18, "100 to 150": 4, "150 to 200": 3, "200 to 250": 2, "250 to 300": 3, "over 300": 4}, "percent_of_heat_by_branch": {"1": 23, "2": 30, "3": 26, "4": 2, "5": 3, "6": 1, "7 to 63": 16}, "modes_that_carry_the_most_heat": [{"branch": 3, "at": "q = (1/9, 0, 0)", "equivalent_wavevectors": 2, "frequency_cm-1": 35, "speed_km_per_s": 4.6, "lifetime_ps": 23, "percent_of_heat": 5.3}, {"branch": 2, "at": "q = (1/9, 0, 0)", "equivalent_wavevectors": 2, "frequency_cm-1": 18, "speed_km_per_s": 2.8, "lifetime_ps": 62, "percent_of_heat": 5.2}, {"branch": 3, "at": "q = (1/9, −1/5, 0)", "equivalent_wavevectors": 2, "frequency_cm-1": 41, "speed_km_per_s": 4.0, "lifetime_ps": 16, "percent_of_heat": 3.2}, {"branch": 3, "at": "q = (1/9, 0, −1/5)", "equivalent_wavevectors": 2, "frequency_cm-1": 43, "speed_km_per_s": 4.0, "lifetime_ps": 12, "percent_of_heat": 2.6}, {"branch": 3, "at": "q = (0, 1/5, 0)", "equivalent_wavevectors": 2, "frequency_cm-1": 36, "speed_km_per_s": 3.7, "lifetime_ps": 13, "percent_of_heat": 2.4}, {"branch": 1, "at": "q = (1/9, 0, 0)", "equivalent_wavevectors": 2, "frequency_cm-1": 16, "speed_km_per_s": 2.2, "lifetime_ps": 40, "percent_of_heat": 2.2}, {"branch": 3, "at": "q = (0, 1/5, −1/5)", "equivalent_wavevectors": 2, "frequency_cm-1": 39, "speed_km_per_s": 3.9, "lifetime_ps": 9.9, "percent_of_heat": 2.1}, {"branch": 2, "at": "q = (0, 1/5, 0)", "equivalent_wavevectors": 2, "frequency_cm-1": 25, "speed_km_per_s": 2.6, "lifetime_ps": 23, "percent_of_heat": 2.0}], "heat_capacity_weighted_anharmonic_linewidth_percent_of_frequency": 3.2, "cubic_forces_at_classical_thermal_displacements_percent_of_harmonic": 14, "four_phonon_percent_of_heat_carrying_phonons_scattering": 17, "tunnelling_percent_of_conductivity": 13}, "ground_state": {"method": "r²SCAN", "program": "dft", "energy_above_hull_meV_per_atom": 0, "magnetic_order": "antiferromagnetic"}, "notes_on_the_results": {"notes": ["The direction of the lowest principal value lies 31° from c.", "The conductivity would be 21% higher without four-phonon scattering, and 1% lower in the relaxation-time approximation.", "Our own correction for the longest sound waves, which phono3py's mesh samples poorly, gives 17% of the conductivity.", "The grains' walls are taken to scatter every phonon. The conductivity in grains includes 0.25 W/(m K) of tunnelling, which was calculated again with the walls' scattering added to the modes' widths. The values by axis within one grain include tunnelling.", "Tunnelling isn't calculated again for the mean values without four-phonon scattering and with one isotope of each element, but is held at 0.25 W/(m K).", "By the fitted force constants, the lowest optical mode at Γ is 66 cm⁻¹, with 50% of its kinetic energy on Lu, 24% on O and 23% on Te; and the lowest mode of the waves that double the cell, at q = (0, 1/2, 1/2), is 24 cm⁻¹, with 44% of its kinetic energy on Te, 27% on Lu and 17% on O. Under 40 cm⁻¹ the fit can be off by tens of cm⁻¹, and can hide a weak instability. A mode can be low because its atoms are heavy, so these shares needn't show which atom is held most loosely.", "A separate calculation of its harmonic spectrum, by frozen waves, found no imaginary mode at its own wavevectors.", "The remaining notes are on the crystal's structure and ground state.", "Without a U, the gap in r²SCAN of a compound with moments on an open d shell can be several times too narrow."]}, "run_times": {"this_property": ["Drawing of randomly displaced supercells: 6 s on 4 vCPUs (AMD EPYC).", "r²SCAN single point, 74 runs (spin-polarised): from 59 s (126 atoms, 4 k-points) to 6.9 min (210 atoms, 2×2×2 k-mesh) on 16 vCPUs (Intel Xeon), summing to 3.7 h.", "PBEsol+U single point, 3 runs (42 atoms, spin-polarised): from 13 s (18 k-points) to 76 s (80 k-points) on 16 vCPUs (AMD EPYC), summing to 1.8 min.", "PBEsol+U search for the lowest filling of the orbitals (42 atoms, 6 k-points, spin-polarised, light settings): 33 s on 4 vCPUs (AMD EPYC).", "PBEsol+U relaxation (42 atoms, 18 k-points, spin-polarised, 8 steps): 46 s on 16 vCPUs (AMD EPYC).", "PBEsol+U single point with band energies, 2 runs (42 atoms, 80 k-points, spin-polarised): 85 s (bands at 29 k-points) and 1.9 min (bands at 96 k-points) on 16 vCPUs (AMD EPYC).", "PBEsol+U DFPT permittivity and Born charges with their ground state (42 atoms, 32 k-points, further k-points of its own for the field's response, spin-polarised): 8.0 min on 16 vCPUs (Intel Xeon).", "phono3py and FourPhonon, phonon Boltzmann transport with three-phonon scattering and randomly sampled four-phonon processes, after a fit of force constants to given forces (21 atoms, 225 three-phonon q-points): 12 min on 16 vCPUs (AMD EPYC).", "Together these used 66 vCPU-hours."]}}